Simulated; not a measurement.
{"formula": "Cu3VS4", "space_group": "P-43m", "property": "relaxed structure and ground state", "method": {"name": "vdW-DF-cx", "program": "VASP 6.6.1", "in_general": "The crystal is relaxed with density functional theory in VASP, a plane-wave PAW code, using vdW-DF-cx, a nonlocal van der Waals functional, with spin. DFT starts from a learned potential's guess (PET-MAD or PET-OMat) where that lies near the starting structure, and from the starting structure too where the guess goes far. A few collinear magnetic orders are tried wherever a moment survives, and the relaxation keeps the starting symmetry unless such an order lowers it. All this is at 0 K, for perfectly ordered crystals, without zero-point energy, spin–orbit coupling or a Hubbard U. VASP gives the energies, forces and stresses, and our own optimiser moves the atoms and the cell, with the stress corrected for the finite cutoff."}, "structure": {"cell": {"a": 5.33}, "sites": [["Cu", "3c", 0, 0.5, 0.5], ["V", "1b", 0.5, 0.5, 0.5], ["S", "4e", 0.26, 0.26, 0.26]], "relaxed_in": "vdW-DF-cx", "starting_structure": "a measured one from the Crystallography Open Database", "before_relaxation": {"space_group": "P-43m", "cell": {"a": 5.391}, "sites": [["Cu", "3c", 0, 0.5, 0.5], ["V", "1b", 0.5, 0.5, 0.5], ["S", "4e", 0.2628, 0.2628, 0.2628]]}}, "values": {"volume_Å3_per_atom": 18.93, "density_g_per_cm3": 4.05, "formation_energy_eV_per_atom": -0.609, "band_gap_eV": 1.05, "least_direct_gap_eV": 1.4, "magnetic_order": "none"}, "measured": ["Measured at an unlisted temperature: a = 5.391 Å (Trojer, American Mineralogist 51, 890, 1966; COD 9000142). The relaxed volume is 3.4% smaller. In the measured cell, the relaxed fractional coordinates put every atom within 0.03 Å of its measured place."], "notes_on_the_results": {"notes": ["Relaxed Cu₃VS₄: space group P-43m, 8 atoms in the primitive cell, 18.93 Å³ per atom, 4.05 g/cm³", "Neighbours: Cu has 4 S at 2.28 Å and 2 V at 2.67 Å [CuS₄ tetrahedron, angles 105 to 112°]. V has 4 S at 2.22 Å and 6 Cu at 2.67 Å [VS₄ tetrahedron]. S has 1 V at 2.22 Å and 3 Cu at 2.28 Å. The shortest Cu–Cu distance is 3.77 Å.", "Formation energy: −0.609 eV per atom, from fcc Cu (space group Fm-3m), bcc V (space group Im-3m) and orthorhombic S₈ (space group Fddd).", "Magnetism: no moments survive from a start with parallel spins.", "Band gap (vdW-DF-cx): 1.05 eV, indirect, from R to X. The least direct gap is 1.40 eV, at a point near k = (0.5, 0.5, 0.2). Here k is in the reciprocal axes of the conventional cell."]}, "run_times": {"this_calculation": ["VASP, vdW-DF-cx single point, 2 runs (8 atoms): 25 s (32 k-points, spin-polarised, light settings) and 43 s (128 k-points) on 16 vCPUs (AMD EPYC).", "The learned potential PET-OMat, finite-difference Hessian to precondition DFT's relaxation (8 atoms): 8 s on 4 vCPUs (AMD EPYC).", "VASP, vdW-DF-cx relaxation (8 atoms, 32 k-points, 3 steps): 45 s on 16 vCPUs (AMD EPYC).", "VASP, vdW-DF-cx single point with band energies (8 atoms, 54 k-points, bands at 70 k-points): 57 s on 16 vCPUs (AMD EPYC).", "Together these used 46 vCPU-minutes."]}}